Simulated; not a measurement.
{"formula": "La2Pd4ZnGe3", "space_group": "P-4m2", "property": "orbital make-up of the electronic states", "method": {"name": "r²SCAN, with Löwdin's projections of the states", "program": "our DFT code", "known_error": "In our tests on 61 crystals, our DFT code and VASP agreed within 0.05 eV on a centre and 1 point on a share nine times in ten, but another choice of orbitals often changes a share by 10 to 60% of itself, and typically moves a centre by 0.1 eV, or by 0.3 for an early metal's d and 0.7 for a metal's p."}, "notes": ["Our DFT code projects the states on free atoms' orbitals, made orthogonal by Löwdin's method, and our own script averages over energy, so counts and shares are approximate.", "A shell's centre is the mean energy of the middle 80% of its filled states, over all its element's atoms, and its marks are the means around their 10% and 90% points. Its count includes its share of the bonds, so a formally empty shell has one too.", "In our tests against measurement (in arXiv:1505.05245 and arXiv:2007.11150), r²SCAN put the d states of Zn and Cd 1.6 to 3.2 eV too high.", "Energies are from the Fermi level, and states are counted down to −12 eV, or −17 for La 5d, Zn 3d, Ge 4s and Ge 4p. A shell may have gaps between its marks, so its centre is a mean and needn't be a level. Weight in a distant band can pull a mark far out, and the centre too.", "Densities of states are of both spins, and are converged to about 5%, except beside narrow peaks and in dips. Those at the Fermi level are averaged over about 0.1 eV, so beside a steep edge they take in its tail.", "The rest of the states lies in shells that aren't named, such as most elements' outer s, or in no orbital, as between the atoms. Most metals' empty p shells aren't projected on, so their neighbours' counts and shares take in part of that weight.", "The d shell of La is wide enough to take in part of the neighbours' states, so its weight in the filled states and at the Fermi level can be too high.", "The f shell of La is empty in the free atom, so its count is mixed in from other states, and its weight in the filled states and at the Fermi level depends much on the projection."], "structure": {"cell": {"a": 4.378, "c": 10.109}, "sites": [["La", "2g", 0, 0.5, 0.2508], ["Pd", "1a", 0, 0, 0], ["Pd", "1b", 0.5, 0.5, 0], ["Pd", "2g", 0, 0.5, 0.6249], ["Zn", "1c", 0.5, 0.5, 0.5], ["Ge", "1d", 0, 0, 0.5], ["Ge", "2g", 0, 0.5, 0.8709]], "relaxed_in": "r²SCAN", "starting_structure": "a calculated one from the Alexandria database"}, "values": {"filled_shells": {"La 5d": {"electrons_per_atom": 2.1, "centre_eV": -2.44, "lower_mark_eV": -7.3, "upper_mark_eV": -0.3}, "La 4f": {"electrons_per_atom": 0.2, "centre_eV": -1.95, "lower_mark_eV": -5.1, "upper_mark_eV": -0.2}, "Pd 4d": {"electrons_per_atom": 9.3, "centre_eV": -3.53, "lower_mark_eV": -4.9, "upper_mark_eV": -2.0}, "Zn 3d": {"electrons_per_atom": 10.0, "centre_eV": -7.52, "lower_mark_eV": -7.6, "upper_mark_eV": -7.1}, "Ge 4s": {"electrons_per_atom": 1.4, "centre_eV": -8.88, "lower_mark_eV": -9.8, "upper_mark_eV": -3.2}, "Ge 4p": {"electrons_per_atom": 2.9, "centre_eV": -2.98, "lower_mark_eV": -5.2, "upper_mark_eV": -0.5}}, "states_at_the_fermi_level_per_eV_per_atom": 0.52, "mean_states_per_eV_per_atom_in_ranges_from_the_fermi_level": {"−1.5 to 0 eV": 0.54, "−0.3 to 0 eV": 0.53, "0 to 0.3 eV": 0.62, "0 to 1.5 eV": 0.44}, "shares_at_the_fermi_level_percent": {"Ge 4p": 31, "La 5d": 30, "Pd 4d": 21, "La 4f": 3, "Ge 4s": 2, "the rest": 13}, "states_at_the_fermi_level_per_eV_per_atom_of_its_element": {"La 5d": 0.77, "La 4f": 0.085, "Pd 4d": 0.27, "Zn 3d": 0.009, "Ge 4s": 0.037, "Ge 4p": 0.53}}, "ground_state": {"method": "r²SCAN", "program": "our DFT code", "energy_above_hull_meV_per_atom": 14, "magnetic_order": "none"}, "notes_on_the_results": {"notes": ["Within 1.5 eV of the Fermi level the density of states, per eV and atom and averaged over about 0.1 eV, is highest (0.79) at −0.65 eV. It stays above half of that from −1.43 to +0.58 eV. Within 1.5 eV of the Fermi level it is lowest (0.34) at +1.45 eV."]}, "run_times": {"this_property": ["Our DFT code, r²SCAN single point with density of states (10 atoms, 256 k-points, 1,575-point k-mesh for the density of states): 33 s on 16 vCPUs (AMD EPYC)."]}}